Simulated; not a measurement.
{"material": "amorphous SiO₂/largely crystalline HfO₂ with an oxide layer of 50% Al and 50% Ge", "family": "dipole layers between amorphous silica and largely crystalline hafnia", "design": {"dopant": "Ge", "codopant": "Al", "share": 50}, "added_cations_1e14_per_cm2": {"Al": 3.63, "Ge": 3.63}, "method": "Learned potentials made this structure. NEP89 quenched the two films, and PET-MAD relaxed them, and then, with every mass set to 25 u, melted the middle of the stack at 5000 K, held it at 3200 K for 4.5 ps, cooled it to 1400 K in 9 ps and then to 100 K, and relaxed it. r²SCAN at 500 eV (PAW, Γ point, dipole correction) then relaxed it for up to 12 steps, towards 0.12 eV/Å. Atoms tagged 0 stayed where the potentials put them, and those tagged 2 moved as one body. The undoped stacks' and crystalline oxides' values were calculated beforehand in the DFT code, with the same PAW files. A threshold shift is the vacuum step of a blank, which is the same stack with a layer of HfO₂, less this stack's.", "check_against_measurements": "This method missed its check: for six elements, differences between mean shifts were 0.32 V off, where 0.25 was allowed and predicting no change gives 0.44. That supports a large change's direction, and not its size. The other quantities are unchecked. Measured with Al alone, in other stacks: +40 mV for each 10¹⁴/cm² (Suarez-Segovia et al., IEEE Electron Device Letters), and +0.12 V for 0.56 nm of its oxide (Zheng et al., IEEE Transactions on Electron Devices, 2022). No measured shift was compared for Ge.", "limits": "There is no silicon channel, gate metal or fixed charge, and the layer was put at the interface by hand. The potentials have no explicit long-range electrostatics. PET-MAD's energies favour large dipoles more than r²SCAN's do, so it probably exaggerates differences between layers. The slab's free faces can set its gap. The melt's height is fixed by an assumed volume for each oxide, which the added thickness mostly repeats.", "note": "This is one small glass. Its step scatters from glass to glass by 0.6 to 1.2 V, depending on the layer, so only the mean of many is a prediction. A state's shares are as the DFT code divides it among the atoms, and another division would give other shares.", "zero_of_the_shifts": "The blank only adds HfO₂ to HfO₂, which should shift nothing, yet its vacuum step lies 0.26 ± 0.05 V from that of the stack with no layer, for an unknown cause. So the zero of these shifts is unsure by about that much, and those from the blank were mostly more negative than the measured ones.", "threshold_shift_of_all_cells_V": {"mean": 0.237, "standard_error": 0.084, "cells": 124, "mean_from_the_stack_with_no_layer": 0.502}, "r2SCAN": {"vacuum_step_hafnia_less_silica_eV": -0.039, "slab_gap_eV": 3.474, "highest_filled_state_shares": {"O": 0.94, "Si": 0.0, "Hf": 0.02, "Ge": 0.02, "Al": 0.02}, "lowest_empty_state_shares": {"O": 0.65, "Si": 0.31, "Hf": 0.01, "Ge": 0.03, "Al": 0.01}, "threshold_shift_V": -1.601, "largest_force_left_eV_per_angstrom": 0.334, "dopants": {"Al": {"effective_coordination_number": 4.15, "oxygen_bond_angstrom": 1.782, "share_of_its_oxygens_on_Si": 0.08, "share_of_its_oxygens_on_Hf": 0.54}, "Ge": {"effective_coordination_number": 3.9, "oxygen_bond_angstrom": 1.752, "share_of_its_oxygens_on_Si": 0.14, "share_of_its_oxygens_on_Hf": 0.5}}, "Si_O_Si_bridges": 46, "oxygens_on_one_Si": 3, "O_O_bonds": 0}, "HSE06_on_that_structure": {"vacuum_step_hafnia_less_silica_eV": -0.093, "slab_gap_eV": 4.532}, "structure_from_the_learned_potentials": {"cell_angstrom": [10.5, 10.5, 29.0], "elements": "O O Si O Si O Si O O O O Si O Si O O Si O O O O O O Si O O O O Si O O O Si Si Si O O Si O O Si O Si O O Si Si O O Si O Si Si O Si Si O O O O O O O O O O O Si O O Si Si O O Hf Hf O O O Hf Hf O O O O Hf Hf O Hf O Hf Hf O O O O O O O Hf Hf O O O O O O O O O Hf Hf O O O Hf Hf O O Hf O Hf O O O O Hf O Hf Hf O Hf Hf O O O O O Hf O Hf O O O O Ge Ge O Al O O O O O O O O Al Ge O O O O Ge Al Al", "tags": "0000110011101101010100000011000010000101101100111010111101000110010010101112212211121221222121112122111121111221121212222122211122211222121212211111111111111111111111", "positions_angstrom": [[2.664, 7.051, 7.552], [5.564, 3.476, 8.023], [6.219, 0.589, 7.053], [2.446, 10.055, 8.963], [4.206, 4.206, 11.843], [7.224, 9.956, 10.271], [6.163, 3.412, 6.523], [1.375, 8.033, 5.519], [5.908, 8.637, 15.021], [6.635, 6.619, 10.131], [1.463, 10.051, 13.076], [8.824, 4.387, 7.341], [4.77, 5.76, 11.877], [6.103, 2.004, 12.912], [7.292, 1.156, 8.165], [10.304, 8.248, 12.055], [5.41, 6.345, 6.03], [4.045, 7.173, 9.857], [6.736, 7.254, 5.72], [0.384, 10.114, 10.402], [0.376, 8.959, 7.771], [8.032, 5.595, 8.021], [9.531, 3.603, 8.581], [0.558, 3.048, 8.603], [3.46, 4.846, 8.602], [6.916, 9.828, 6.319], [9.274, 5.345, 14.766], [5.725, 0.857, 11.747], [0.179, 8.973, 6.172], [4.008, 6.889, 5.335], [3.392, 2.081, 8.624], [5.607, 4.732, 5.706], [1.017, 4.059, 11.479], [7.649, 8.38, 6.511], [3.836, 6.4, 8.479], [9.908, 4.815, 6.2], [5.872, 1.86, 6.056], [0.231, 9.855, 12.042], [5.21, 6.528, 7.628], [1.204, 7.734, 9.915], [9.129, 2.022, 12.039], [7.77, 8.082, 8.121], [5.26, 7.007, 10.924], [9.198, 6.91, 10.038], [9.162, 8.438, 5.873], [3.307, 0.58, 8.001], [7.887, 6.796, 9.108], [3.002, 1.239, 14.842], [10.277, 3.185, 12.18], [0.934, 4.253, 6.095], [2.563, 4.099, 12.074], [4.21, 3.451, 8.887], [7.69, 0.827, 9.661], [7.385, 9.751, 12.931], [1.099, 9.207, 9.219], [6.374, 9.823, 11.742], [0.987, 2.714, 5.473], [4.607, 3.506, 10.437], [1.383, 4.032, 7.624], [1.86, 5.415, 5.462], [4.829, 0.07, 7.749], [1.162, 3.23, 10.074], [8.644, 1.814, 10.413], [2.594, 0.757, 6.546], [7.766, 3.491, 6.541], [7.695, 2.396, 12.699], [0.278, 0.039, 5.666], [2.464, 6.873, 5.932], [5.451, 8.493, 11.578], [0.528, 1.597, 7.855], [0.058, 7.104, 10.9], [1.073, 1.298, 6.325], [4.664, 5.273, 17.983], [1.819, 5.3, 18.022], [8.557, 5.018, 19.486], [2.47, 8.702, 23.244], [1.0, 8.705, 21.85], [4.947, 0.127, 16.537], [8.971, 8.713, 21.643], [2.472, 1.7, 23.243], [8.563, 8.719, 19.53], [8.353, 10.425, 15.788], [10.072, 6.984, 19.784], [1.325, 10.453, 23.664], [1.913, 1.717, 18.018], [2.472, 5.198, 23.241], [10.388, 3.451, 22.128], [2.265, 3.546, 19.734], [7.725, 5.204, 23.228], [3.77, 6.951, 23.614], [5.134, 6.952, 22.138], [3.241, 1.782, 19.655], [3.768, 10.451, 23.619], [7.318, 6.762, 16.447], [9.709, 9.22, 17.911], [4.581, 8.358, 17.711], [8.971, 1.702, 21.646], [8.437, 2.899, 15.65], [1.003, 5.201, 21.845], [5.132, 10.452, 22.141], [3.409, 5.288, 19.539], [7.054, 8.754, 18.158], [4.902, 10.117, 20.009], [2.292, 6.998, 19.819], [3.717, 8.706, 21.658], [0.722, 3.46, 16.12], [9.671, 4.817, 17.692], [4.776, 3.62, 20.015], [9.797, 1.603, 17.842], [6.247, 8.703, 21.845], [5.136, 3.451, 22.138], [0.866, 3.478, 18.172], [10.085, 3.428, 19.896], [6.249, 1.7, 21.851], [8.84, 8.31, 14.728], [10.39, 6.952, 22.127], [3.446, 8.63, 19.498], [9.022, 6.956, 23.596], [6.579, 10.45, 23.663], [7.724, 8.704, 23.23], [8.975, 5.204, 21.643], [6.168, 6.821, 18.158], [1.324, 3.452, 23.665], [9.02, 10.455, 23.606], [3.721, 1.699, 21.657], [2.351, 10.436, 19.775], [0.85, 0.009, 18.338], [10.161, 0.044, 20.015], [7.726, 1.701, 23.234], [10.386, 10.455, 22.131], [3.769, 3.448, 23.614], [6.006, 10.465, 18.397], [8.645, 1.703, 19.585], [6.249, 5.204, 21.844], [6.58, 3.456, 23.659], [1.327, 6.95, 23.659], [4.861, 6.988, 19.971], [9.019, 3.454, 23.599], [0.832, 7.009, 18.233], [3.721, 5.198, 21.658], [5.774, 3.462, 18.201], [1.003, 1.703, 21.849], [6.581, 6.954, 23.658], [7.564, 0.019, 19.844], [1.85, 8.73, 18.03], [2.056, 10.238, 14.758], [9.641, 4.089, 15.938], [7.206, 1.625, 17.824], [9.747, 9.195, 16.096], [7.594, 6.861, 19.668], [4.929, 3.052, 16.35], [0.679, 10.243, 15.896], [4.788, 1.65, 18.533], [5.872, 1.318, 14.344], [7.483, 3.304, 19.822], [10.298, 7.344, 16.437], [5.101, 3.295, 12.853], [8.476, 1.47, 16.594], [4.589, 1.568, 15.573], [9.706, 0.574, 12.457], [0.535, 5.618, 11.387], [3.035, 8.893, 15.174], [7.111, 4.957, 18.102], [8.792, 6.776, 15.619], [7.375, 9.383, 14.629], [4.559, 8.956, 15.999]]}, "structure_after_r2SCAN": {"cell_angstrom": [10.5, 10.5, 29.0], "elements": "O O Si O Si O Si O O O O Si O Si O O Si O O O O O O Si O O O O Si O O O Si Si Si O O Si O O Si O Si O O Si Si O O Si O Si Si O Si Si O O O O O O O O O O O Si O O Si Si O O Hf Hf O O O Hf Hf O O O O Hf Hf O Hf O Hf Hf O O O O O O O Hf Hf O O O O O O O O O Hf Hf O O O Hf Hf O O Hf O Hf O O O O Hf O Hf Hf O Hf Hf O O O O O Hf O Hf O O O O Ge Ge O Al O O O O O O O O Al Ge O O O O Ge Al Al", "tags": "0000110011101101010100000011000010000101101100111010111101000110010010101112212211121221222121112122111121111221121212222122211122211222121212211111111111111111111111", "positions_angstrom": [[2.664, 7.051, 7.552], [5.564, 3.476, 8.023], [6.219, 0.589, 7.053], [2.446, 10.055, 8.963], [4.272, 4.187, 11.83], [7.513, 9.749, 10.077], [6.163, 3.412, 6.523], [1.375, 8.033, 5.519], [6.04, 7.856, 14.483], [6.656, 6.595, 10.115], [1.599, 9.876, 12.857], [8.824, 4.387, 7.341], [4.815, 5.741, 11.859], [6.253, 1.959, 12.621], [7.292, 1.156, 8.165], [10.317, 8.173, 11.999], [5.41, 6.345, 6.03], [4.043, 7.149, 9.863], [6.736, 7.254, 5.72], [0.368, 10.061, 10.348], [0.376, 8.959, 7.771], [8.032, 5.595, 8.021], [9.531, 3.603, 8.581], [0.558, 3.048, 8.603], [3.46, 4.846, 8.602], [6.916, 9.828, 6.319], [9.418, 4.642, 14.42], [6.277, 0.921, 11.129], [0.179, 8.973, 6.172], [4.008, 6.889, 5.335], [3.392, 2.081, 8.624], [5.607, 4.732, 5.706], [1.093, 4.007, 11.468], [7.649, 8.38, 6.511], [3.836, 6.4, 8.479], [9.908, 4.815, 6.2], [5.872, 1.86, 6.056], [0.263, 9.767, 11.962], [5.21, 6.528, 7.628], [1.23, 7.688, 9.87], [9.245, 1.931, 11.951], [7.77, 8.082, 8.121], [5.282, 6.985, 10.897], [9.234, 6.835, 10.004], [9.162, 8.438, 5.873], [3.307, 0.58, 8.001], [7.91, 6.796, 9.097], [3.119, 0.732, 14.796], [10.396, 3.083, 12.143], [0.934, 4.253, 6.095], [2.639, 4.054, 12.075], [4.21, 3.451, 8.887], [7.538, 0.842, 9.77], [7.548, 9.518, 12.731], [1.112, 9.175, 9.202], [6.642, 9.642, 11.474], [0.987, 2.714, 5.473], [4.634, 3.491, 10.417], [1.383, 4.032, 7.624], [1.86, 5.415, 5.462], [4.829, 0.07, 7.749], [1.23, 3.218, 10.042], [8.759, 1.698, 10.362], [2.594, 0.757, 6.546], [7.766, 3.491, 6.541], [7.819, 2.372, 12.625], [0.278, 0.039, 5.666], [2.464, 6.873, 5.932], [5.483, 8.525, 11.425], [0.528, 1.597, 7.855], [0.096, 7.034, 10.857], [1.073, 1.298, 6.325], [4.799, 4.488, 17.623], [1.976, 4.461, 17.638], [8.679, 4.29, 19.118], [2.542, 7.921, 22.852], [1.072, 7.924, 21.458], [5.397, -0.56, 15.924], [9.043, 7.932, 21.251], [2.544, 0.919, 22.851], [8.638, 7.987, 19.149], [8.486, 9.713, 15.426], [10.158, 6.175, 19.393], [1.397, 9.672, 23.272], [2.016, 0.888, 17.653], [2.543, 4.417, 22.849], [10.46, 2.67, 21.736], [2.39, 2.704, 19.355], [7.797, 4.422, 22.836], [3.841, 6.17, 23.222], [5.206, 6.171, 21.746], [3.4, 0.932, 19.237], [3.84, 9.67, 23.227], [7.354, 6.016, 16.022], [9.739, 8.524, 17.523], [4.683, 7.768, 17.274], [9.043, 0.921, 21.254], [8.585, 2.192, 15.333], [1.075, 4.42, 21.453], [5.204, 9.671, 21.749], [3.507, 4.463, 19.15], [7.138, 7.996, 17.77], [4.924, 9.468, 19.588], [2.384, 6.181, 19.412], [3.789, 7.925, 21.266], [0.85, 2.708, 15.751], [9.848, 4.145, 17.326], [4.888, 2.765, 19.612], [9.926, 0.877, 17.489], [6.319, 7.922, 21.453], [5.207, 2.67, 21.746], [0.989, 2.641, 17.823], [10.181, 2.664, 19.511], [6.321, 0.919, 21.459], [8.918, 7.587, 14.348], [10.462, 6.172, 21.735], [3.511, 7.849, 19.098], [9.094, 6.174, 23.204], [6.65, 9.669, 23.271], [7.796, 7.923, 22.838], [9.047, 4.423, 21.251], [6.272, 6.061, 17.785], [1.396, 2.671, 23.273], [9.092, 9.674, 23.214], [3.793, 0.918, 21.265], [2.41, 9.617, 19.412], [0.936, -0.802, 17.98], [10.207, -0.752, 19.634], [7.798, 0.92, 22.842], [10.458, 9.674, 21.739], [3.841, 2.667, 23.222], [6.097, 9.714, 17.986], [8.734, 0.936, 19.215], [6.321, 4.422, 21.452], [6.652, 2.675, 23.267], [1.399, 6.169, 23.267], [4.943, 6.249, 19.547], [9.091, 2.673, 23.207], [0.93, 6.134, 17.859], [3.793, 4.417, 21.266], [5.955, 2.706, 17.838], [1.075, 0.922, 21.457], [6.652, 6.173, 23.266], [7.604, -0.737, 19.458], [1.9, 7.897, 17.653], [2.195, 9.752, 14.524], [9.789, 3.389, 15.595], [7.342, 0.866, 17.469], [9.858, 8.455, 15.731], [7.679, 6.115, 19.288], [5.382, 2.403, 15.871], [0.794, 9.53, 15.601], [4.817, 0.893, 17.916], [5.716, 0.852, 13.616], [7.586, 2.555, 19.424], [10.358, 6.632, 16.086], [5.258, 3.239, 12.727], [8.622, 0.745, 16.245], [4.823, 0.947, 15.195], [9.799, 0.497, 12.46], [0.597, 5.56, 11.353], [3.217, 8.392, 14.727], [7.261, 4.231, 17.712], [8.858, 6.058, 15.256], [7.498, 8.705, 14.283], [4.756, 8.292, 15.52]]}, "run_times": ["melt and quench of 2 cells with the learned potential PET-MAD, 64 runs (166 atoms): 2,075 to 5,449 s each on 4 vCPUs (AMD EPYC, Intel Xeon).", "r²SCAN relaxation, 128 runs (166 atoms): 101 to 726 s each on 16 vCPUs (AMD EPYC, Intel Xeon).", "HSE06 single point, 4 runs (166 atoms): 355 to 490 s each on 16 vCPUs (AMD EPYC)."]}